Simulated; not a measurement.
{"material": "amorphous As₃₁Te₆₉", "family": "selector and phase-change alloys", "design": {"base": "Te", "second": "As", "second_percent": 31, "third": null, "third_percent": 0, "fourth": null, "fourth_percent": 0}, "nominal_atomic_percent": {"As": 31.0, "Te": 69.0}, "method": "One cell of this glass, which learned potentials quenched from the melt and DFT then relaxed. One cell's values scatter about the glass's. The melts were cooled under a load, which was chosen to bring six trial glasses near their measured densities. So fast a quench leaves more disorder than a real glass has, and the composition may really crystallise or unmix. VASP then calculated the cells in r²SCAN+rVV10 at one k-point, without spin. A cell counts as relaxed if no force is over 0.15 eV/Å. A learned potential proposes how the ions follow a strain or a field, and directions in which it slides are pinned. That can leave one cell's modulus a fifth too high. The moduli are Voigt's averages, an upper bound. Neighbours are counted within 0.4 Å of the sum of their covalent radii but not across four-membered rings, and their means are over the atoms. The mean bond length averages each kind of bond's median. The formation energy is from the elements' crystals and molecules, whose runs had their own cutoff and k-meshes, with no correction. The electrons' responses are plain r²SCAN's. The spectrum is of independent electrons on a finer mesh, with the empty bands raised by HSE06's shift. Tauc's line is fitted where α is 100,000 to 400,000 per cm. The index is at 1550 nm, from that spectrum alone. The index leaves out the defects' absorption, below the Tauc gap or under 0.25 eV in r²SCAN. A nearly gapless cell's index can be a fifth from the others'.", "check_against_measurements": {"summary": "Against measurements on chalcogenide films and glasses, this method's mean error, and its root-mean-square error in a change, were: density 3% low and 4% (32 cases, and 1 with no value); Young's modulus 14% low and 20% (32 cases); index 7% high and 11% (18 cases); dielectric constant κ 4% high and 24% (8 cases, and 2 with no value); Tauc gap 22% low and 29% (27 cases). Over amorphous materials of all sorts, they were 1% high and 2% for 50 bond lengths, and 1% high and 13% for 53 coordination numbers. Between like materials the Tauc gap did no better than predicting no change. There were too few cases to judge dielectric constant κ. No formation energy or thermal conductivity was compared.", "properties": {"density": {"bar": "met", "least_change_taken_as_resolved": "10%"}, "Young's modulus": {"bar": "missed, with an error in a change of 20%, against a bar of 13% and 44% for predicting no change", "least_change_taken_as_resolved": "22%"}, "refractive index": {"bar": "missed, with an error in a change of 11%, against a bar of 3.5% and 22% for predicting no change", "least_change_taken_as_resolved": "13%"}, "mean bond length": {"bar": "missed, with an error in a change of 2.7% among films, against a bar of 2% and 22% for predicting no change", "least_change_taken_as_resolved": "4%"}, "mean coordination number": {"bar": "missed, with an error in a change of 13% (15% among films), against a bar of 10% and 69% for predicting no change", "least_change_taken_as_resolved": "17%"}}, "failed": {"Tauc gap, between like materials": "an error in a change of 29%, against a bar of 9% and 24% for predicting no change"}}, "atoms_in_the_cell": {"As": 32, "Te": 71}, "density_g_per_cm3": 5.4, "youngs_modulus_gpa": 19.653, "mean_coordination": 2.427, "mean_bond_length_angstrom": 2.698, "formation_energy_ev_per_atom": 0.119, "refractive_index": 4.374, "tauc_gap_ev": 0.743, "bulk_modulus_gpa": 15.073, "shear_modulus_gpa": 7.661, "hse06_gap_between_levels_at_gamma_ev": 0.436, "failures": ["It gave no response to a field. Its gap in r²SCAN is under 0.25 eV, which is too narrow for a finite field."], "structure_from_the_learned_potential": {"cubic_cell_side_angstrom": 14.966, "positions_angstrom": {"As": [[4.567, 14.038, 3.458], [10.745, 6.786, 14.065], [14.3, 2.867, 7.986], [11.221, 14.962, 14.58], [5.383, 5.374, 10.214], [4.814, 6.518, 5.671], [3.973, 11.587, 12.624], [2.069, 6.194, 7.987], [2.45, 5.672, 5.62], [7.633, 0.901, 3.274], [9.96, 10.529, 4.665], [9.948, 0.731, 12.562], [1.318, 4.219, 13.653], [2.915, 3.161, 8.935], [0.975, 12.683, 14.152], [5.335, 2.966, 9.586], [10.556, 4.562, 7.68], [13.366, 2.45, 5.745], [8.817, 2.683, 7.268], [9.338, 2.593, 3.977], [11.603, 0.977, 6.636], [1.566, 8.852, 12.734], [7.315, 8.571, 3.173], [3.296, 3.135, 12.609], [11.699, 4.229, 5.472], [4.703, 0.006, 5.741], [12.424, 13.278, 13.208], [11.929, 10.058, 11.673], [12.441, 11.963, 7.164], [5.566, 3.123, 0.65], [1.944, 11.52, 2.652], [3.838, 1.692, 14.554]], "Te": [[10.575, 7.777, 11.622], [3.225, 12.514, 0.577], [11.19, 11.661, 2.645], [1.268, 14.894, 5.72], [11.082, 8.587, 8.057], [10.936, 9.09, 0.452], [4.603, 12.77, 7.146], [2.821, 3.154, 6.276], [14.433, 5.505, 8.209], [1.447, 6.636, 11.354], [13.99, 9.137, 0.656], [7.083, 9.963, 1.007], [4.553, 8.068, 3.549], [13.69, 5.964, 5.247], [2.851, 12.09, 10.2], [7.389, 7.766, 14.197], [14.113, 11.901, 0.911], [8.597, 1.823, 9.753], [11.063, 14.806, 4.281], [12.058, 14.938, 11.178], [7.521, 4.604, 4.316], [7.809, 8.682, 7.469], [13.262, 5.882, 14.003], [1.128, 0.527, 11.769], [7.367, 6.06, 1.51], [13.692, 12.063, 4.625], [4.805, 5.317, 12.837], [7.363, 14.876, 5.68], [13.258, 14.313, 7.866], [4.548, 5.497, 1.469], [13.599, 9.218, 4.834], [10.639, 3.253, 12.889], [13.163, 0.159, 2.441], [0.087, 0.125, 14.638], [4.145, 9.013, 12.433], [2.043, 14.704, 3.059], [5.663, 0.368, 13.06], [9.229, 13.672, 0.801], [1.84, 9.017, 1.605], [4.788, 8.373, 7.534], [1.247, 3.009, 1.131], [12.839, 2.909, 1.85], [6.537, 12.056, 12.649], [1.356, 8.771, 4.579], [7.471, 11.223, 4.014], [1.148, 5.622, 2.077], [6.822, 10.838, 9.0], [0.597, 10.724, 11.036], [5.382, 2.334, 3.162], [1.849, 8.782, 7.684], [14.62, 2.872, 12.128], [6.34, 3.708, 7.235], [2.255, 0.625, 9.077], [1.08, 12.221, 6.339], [12.041, 3.015, 9.318], [8.016, 4.166, 12.954], [4.261, 11.435, 4.053], [7.714, 0.975, 14.869], [10.7, 10.962, 9.53], [10.313, 11.682, 12.965], [9.175, 6.484, 5.524], [5.257, 14.496, 9.324], [10.086, 3.093, 1.489], [10.273, 7.592, 2.781], [13.611, 7.014, 11.383], [7.476, 9.714, 11.489], [8.123, 14.082, 9.406], [9.945, 12.448, 6.517], [7.982, 5.543, 10.498], [13.321, 6.143, 2.333], [13.84, 8.85, 8.791]]}}, "structure_relaxed_by_dft": {"cubic_cell_side_angstrom": 15.217, "positions_angstrom": {"As": [[4.653, 14.301, 3.39], [10.309, 7.086, 14.59], [14.402, 2.719, 8.058], [11.203, 15.167, 14.768], [5.369, 5.593, 10.475], [4.844, 6.609, 5.707], [3.882, 11.901, 12.687], [2.132, 6.426, 8.155], [2.459, 5.825, 5.788], [7.839, 1.003, 3.152], [10.291, 10.666, 5.022], [10.06, 0.874, 12.729], [1.355, 4.234, 13.789], [2.969, 3.364, 9.003], [1.011, 13.116, 14.294], [5.368, 3.207, 9.781], [10.583, 4.566, 7.835], [13.446, 2.506, 5.799], [8.858, 2.702, 7.408], [9.461, 2.721, 3.985], [11.731, 0.982, 6.7], [1.455, 9.28, 12.751], [7.846, 8.512, 3.264], [3.371, 3.159, 12.784], [11.816, 4.36, 5.662], [4.881, 0.038, 5.691], [12.465, 13.521, 13.327], [12.177, 10.084, 12.109], [12.931, 12.314, 7.211], [5.545, 3.106, 0.546], [2.115, 11.787, 2.558], [3.85, 1.65, 14.692]], "Te": [[10.682, 7.876, 12.108], [3.289, 12.909, 0.494], [11.51, 11.735, 2.94], [1.33, 15.141, 5.725], [11.883, 8.956, 8.105], [11.215, 9.149, 0.751], [4.786, 13.096, 7.186], [2.9, 3.299, 6.353], [14.749, 5.382, 8.469], [1.289, 6.917, 11.581], [14.588, 9.437, 0.637], [7.561, 9.919, 1.091], [4.683, 8.18, 3.563], [13.581, 6.24, 6.036], [2.894, 12.479, 10.243], [7.599, 7.695, 14.551], [14.438, 12.217, 0.777], [8.72, 1.807, 9.87], [11.338, 14.848, 4.409], [12.065, 15.173, 11.297], [7.557, 4.582, 4.395], [7.829, 8.643, 7.892], [13.302, 5.363, 14.776], [1.207, 0.622, 11.816], [7.505, 5.868, 1.661], [13.983, 12.355, 4.654], [4.829, 5.376, 13.09], [7.495, 14.888, 5.411], [13.548, 14.712, 7.936], [4.697, 5.879, 1.746], [14.005, 9.507, 4.585], [10.743, 3.4, 13.036], [13.271, 0.266, 2.437], [15.133, 0.252, 14.653], [4.07, 9.307, 12.429], [2.085, 14.893, 3.049], [5.611, 0.314, 13.087], [9.15, 13.757, 0.357], [2.055, 9.192, 1.628], [4.923, 8.532, 7.505], [1.076, 2.811, 0.877], [12.912, 2.956, 1.819], [6.474, 12.353, 12.877], [1.44, 8.95, 4.658], [7.807, 11.052, 4.287], [1.45, 5.265, 2.307], [7.118, 10.921, 9.311], [0.599, 11.241, 11.112], [5.498, 2.299, 3.062], [1.716, 8.943, 7.715], [15.047, 3.027, 11.995], [6.446, 3.846, 7.471], [2.364, 0.822, 9.15], [1.158, 12.502, 6.407], [12.196, 3.09, 9.419], [8.122, 4.285, 13.096], [4.386, 11.672, 3.955], [7.499, 0.834, 15.124], [11.138, 11.047, 9.924], [10.43, 11.817, 13.139], [9.084, 6.542, 5.705], [5.464, 14.761, 9.334], [10.161, 3.223, 1.492], [10.505, 7.729, 3.172], [13.672, 6.748, 12.095], [7.397, 9.889, 11.885], [8.284, 14.323, 9.56], [10.34, 12.698, 6.778], [7.976, 5.838, 10.723], [14.138, 6.454, 1.929], [14.116, 8.408, 9.585]]}}, "run_times": ["melt and quench on a learned NEP in LAMMPS, and an anneal on PET-MAD-S 1.6, 6 runs (97 to 103 atoms): 899 to 994 s each on 4 vCPUs (AMD EPYC).", "r²SCAN+rVV10 relaxation in VASP, 6 runs (97 to 103 atoms): 755 to 2,173 s each on 16 vCPUs (AMD EPYC, Intel Xeon).", "a step, with no result, 4 runs: 63 to 133 s each on 16 vCPUs (AMD EPYC, Intel Xeon).", "r²SCAN+rVV10 elastic constants in VASP, 6 runs (97 to 103 atoms): 887 to 1,530 s each on 16 vCPUs (AMD EPYC, Intel Xeon).", "HSE06 levels in VASP, 4 runs (97 to 103 atoms): 192 to 306 s each on 16 vCPUs (AMD EPYC, Intel Xeon).", "r²SCAN optical spectrum in VASP, 4 runs (97 to 103 atoms): 435 to 1,107 s each on 16 vCPUs (AMD EPYC, Intel Xeon)."]}